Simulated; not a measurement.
{"formula": "PbCrO3", "space_group": "Pm-3m", "property": "orbital make-up of the electronic states", "method": {"name": "r²SCAN+U (U = 1 eV on Cr), with Löwdin's projections of the states", "program": "our DFT code", "known_error": "In our tests on eleven compounds of Cr to Ni, VASP's U, which acts on other orbitals than our DFT code's, gave the d states 1 to 9 points more of the valence edge, in one made the lowest empty state another band's, and moved the d states' centre up by up to 0.4 eV and the anion's p down by up to 0.6 in the five where those were compared, while another choice of orbitals often changes a share by 10 to 60% of itself."}, "notes": ["Our DFT code projects the states on free atoms' orbitals, made orthogonal by Löwdin's method, and our own script averages over energy, so counts and shares are approximate.", "A shell's centre is the mean energy of the middle 80% of its filled states, over all its element's atoms, and its marks are the means around their 10% and 90% points. Its count includes its share of the bonds, so a formally empty shell has one too.", "What a shell has below the lowest energy that is counted, as in the 2s bands of N, O and F, is left out, so its count can be short.", "Energies are from the Fermi level, and states are counted down to −12 eV, or −17 for Pb 6s. A shell may have gaps between its marks, so its centre is a mean and needn't be a level. Weight in a distant band can pull a mark far out, and the centre too.", "The U lowers the filled states of the shell that it acts on and raises the empty ones, so these figures depend on its size.", "Densities of states are of both spins, and are converged to about 5%, except beside narrow peaks and in dips. Those at the Fermi level are averaged over about 0.1 eV, so beside a steep edge they take in its tail.", "The rest of the states lies in shells that aren't named, such as most elements' outer s, or in no orbital, as between the atoms. Most metals' empty p shells aren't projected on, so their neighbours' counts and shares take in part of that weight.", "These states are calculated without spin–orbit coupling, which would split Pb 6p.", "The remaining notes are on the crystal's structure and ground state.", "r²SCAN+U can choose the wrong magnetic order, or give one to a crystal that really has none."], "caution": "The crystal's structure or ground state is in some doubt; see the notes after the results.", "values": {"filled_shells": {"Pb 6s": {"electrons_per_atom": 1.8, "centre_eV": -5.77, "lower_mark_eV": -8.0, "upper_mark_eV": -1.2}, "Pb 6p": {"electrons_per_atom": 0.9, "centre_eV": -3.77, "lower_mark_eV": -5.8, "upper_mark_eV": -0.7}, "Cr 3d": {"electrons_per_atom": 4.0, "centre_eV": -3.24, "lower_mark_eV": -5.8, "upper_mark_eV": -0.3}, "O 2p": {"electrons_per_atom": 4.9, "centre_eV": -3.17, "lower_mark_eV": -5.7, "upper_mark_eV": -1.0}}, "states_at_the_fermi_level_per_eV_per_atom": 0.51, "mean_states_per_eV_per_atom_in_ranges_from_the_fermi_level": {"−1.5 to 0 eV": 0.6, "−0.3 to 0 eV": 0.58, "0 to 0.3 eV": 0.3, "0 to 1.5 eV": 0.13}, "shares_at_the_fermi_level_percent": {"Cr 3d": 48, "O 2p": 44, "Pb 6p": 5, "Pb 6s": 1, "the rest": 2}, "states_at_the_fermi_level_per_eV_per_atom_of_its_element": {"Pb 6s": 0.021, "Pb 6p": 0.13, "Cr 3d": 1.22, "O 2p": 0.38}}, "structure": {"cell": {"a": 3.854}, "sites": [["Pb", "1a", 0, 0, 0], ["Cr", "1b", 0.5, 0.5, 0.5], ["O", "3c", 0, 0.5, 0.5]], "relaxed_in": "r²SCAN+U (U = 1 eV on Cr)", "starting_structure": "a calculated one from the Materials Project"}, "ground_state": {"method": "r²SCAN+U", "program": "our DFT code", "energy_above_hull_meV_per_atom": 137, "magnetic_order": "ferromagnetic"}, "notes_on_the_results": {"notes": ["Within 1.5 eV of the Fermi level the density of states, per eV and atom and averaged over about 0.1 eV, is highest (0.91) at the lower end of that range. Unaveraged, it is under 0.002, as in a gap or a very light band, from about +0.98 to +1.48 eV.", "The remaining notes are on the crystal's structure and ground state.", "The Cr ions lie on a symmetry axis and, by a rough count from the net moment, may have their d level partly filled. Uniform strains that split it led to no clearly lower state, but no run started from a Jahn–Teller distortion that alternates from ion to ion. So r²SCAN+U could have missed a gap that needs such a distortion, or an order of the orbitals or charges.", "The electrons with a U may settle in several states, and this is the lowest that a search found in this cell.", "The crystal comes out as a metal with its U, which suits insulators: a U favours moments, and an order of charges or orbitals that would open a gap can be missed."]}, "run_times": {"this_property": ["Our DFT code, r²SCAN+U single point with density of states (5 atoms, 9×9×9 k-mesh, 17×17×17 k-mesh for the density of states, spin-polarised): 20 s on 4 vCPUs (AMD EPYC)."]}}